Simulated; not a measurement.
{"formula": "SrAg3Rh4O12", "space_group": "Im-3", "property": "band gap", "method": {"name": "HSE06, without phonons or spin–orbit coupling", "program": "The DFT code, with its own PAW data", "known_error": "We have no test on such magnets, and in our tests on 44 magnetic insulators of 3d metals HSE06 missed the measured gap by 0.7 eV on average."}, "notes": ["In our tests on eight semiconductors of Ru or Ir, HSE06's gaps were 0.3 eV wider than measured on average, and r²SCAN's were the nearer in six.", "An atomic sphere holds only a third to three quarters of a 4d or 5d ion's spin.", "The remaining notes are on the crystal's structure and ground state.", "Without a U, r²SCAN can turn an insulating oxide or halide with moments into a metal.", "r²SCAN can give a metal moments that are too large, or that the real one lacks, and can choose the wrong order."], "caution": "Some of these results are doubtful; see the notes after them.", "values": {"band_gap_eV": 0.2, "gap_type": null, "least_direct_gap_eV": null, "sizes_of_the_largest_moments_within_atomic_spheres_μB": {"Rh": 0.5}}, "structure": {"cell": {"a": 7.604}, "sites": [["Ag", "6b", 0, 0.5, 0.5], ["Sr", "2a", 0, 0, 0], ["Rh", "8c", 0.25, 0.25, 0.25], ["O", "24g", 0, 0.1779, 0.3001]], "relaxed_in": "r²SCAN", "starting_structure": "a calculated one from the Open Quantum Materials Database"}, "ground_state": {"method": "r²SCAN", "program": "dft", "energy_above_hull_meV_per_atom": 19, "band_gap_eV": 0.0, "magnetic_order": "ferromagnetic", "kind_of_order_is_decided_in_this_method": false}, "notes_on_the_results": {"notes": ["By itself the majority spin has a gap of 1.04 eV, and the minority spin one of 0.22.", "The band edges were sought over the whole zone, but the least direct gap wasn't.", "HSE06's state is the lowest that the DFT code found in a search among other orbitals, spin states and valences, in the ground state's cell and magnetic order.", "It lies 3.0 meV per atom below the state that HSE06 reaches without a search, which has no gap.", "Atoms of Rh whose moments are alike in size in r²SCAN, at about 0.11 μB, have from 0.04 to 0.50 μB in it.", "Its electrons have less symmetry than the structure, which wasn't relaxed in that state.", "A distortion would probably widen the gap.", "The search can miss a lower state, and doesn't try orders of the charges or orbitals that need a larger cell.", "The gap is from a k-mesh of 64 points, and changes by under 1% on one of 216.", "HSE06's run for the gap ends with other moments than the ground state's: the moment on one Rh goes from 0.11 to 0.50 μB.", "HSE06 can hold up moments and open a false gap in a compound of a 4d or 5d metal that is really a metal, as many ruthenates and molybdates are.", "The remaining notes are on the crystal's structure and ground state.", "The magnetic order is undecided, since the lowest states are too close to rank with confidence."]}, "run_times": {"this_property": ["HSE06 single point (20 atoms, 4×4×4 k-mesh, spin-polarised): 38 s on 16 vCPUs (Intel Xeon).", "HSE06 search for a lower state of the electrons (20 atoms, 4×4×4 k-mesh, spin-polarised): 5.4 min on 16 vCPUs (Intel Xeon).", "HSE06 single point with a search for the band edges (20 atoms, 4×4×4 k-mesh, spin-polarised): 38 s on 16 vCPUs (Intel Xeon).", "HSE06 single point with a search for the band edges, on a denser k-mesh (20 atoms, 6×6×6 k-mesh, spin-polarised): 2.2 min on 16 vCPUs (Intel Xeon).", "Together these used 2.4 vCPU-hours."]}}